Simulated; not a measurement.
{"formula": "NaTlSnF6", "space_group": "P312", "property": "Bader charges", "method": {"name": "r²SCAN, with Bader's analysis of the density", "program": "our DFT code", "known_error": "In our tests on over 100 crystals, our DFT code's and VASP's mean charges of an element differed by 0.01 e in the median, and by about 0.3 e at most, in perchlorates, where our DFT code's match a calculation with all the electrons."}, "notes": ["A Bader charge is not an oxidation state: in a salt it's usually smaller, and in an alloy it also counts how the atoms share the space.", "Our own script averages the atoms' charges, and gives any maximum of the density on a bond between two like atoms of a non-metal or metalloid to those atoms.", "The values leave out spin–orbit coupling.", "The remaining notes are on the crystal's structure and ground state.", "Without spin–orbit coupling, the gap in r²SCAN of a halide of Tl or Pb is typically about 10% too narrow."], "structure": {"cell": {"a": 5.799, "c": 5.713}, "sites": [["Na", "1a", 0, 0, 0], ["Tl", "1d", "1/3", "2/3", 0.5], ["Sn", "1e", "2/3", "1/3", 0], ["F", "6l", 0.3745, 0.0621, 0.8054]], "relaxed_in": "r²SCAN", "starting_structure": "a calculated one from the Alexandria database"}, "values": {"mean_charges_e": {"Na": 0.91, "Tl": 0.94, "Sn": 2.82, "F": -0.78}, "mean_basin_volumes_Å3": {"Na": 8.3, "Tl": 32.5, "Sn": 9.4, "F": 17.8}}, "ground_state": {"method": "r²SCAN", "program": "our DFT code", "energy_above_hull_meV_per_atom": 23, "magnetic_order": "none"}, "notes_on_the_results": {"notes": ["The basins leave out 6% of the cell, where the density is under 0.001 electrons per bohr³."]}, "run_times": {"this_property": ["Our DFT code, r²SCAN single point with Bader charges (9 atoms, 7×7×7 k-mesh): 20 s on 4 vCPUs (Intel Xeon)."]}}